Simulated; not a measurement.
{"formula": "Sr2SnGeTe5", "space_group": "Cmc2_1", "property": "Bader charges", "method": {"name": "r²SCAN+rVV10, with Bader's analysis of the density", "program": "our DFT code", "known_error": "In our tests on over 100 crystals, our DFT code's and VASP's mean charges of an element differed by 0.01 e in the median, and by about 0.3 e at most, in perchlorates, where our DFT code's match a calculation with all the electrons."}, "notes": ["Sites are numbered by element in the order of the structure's list, and are given only where an element's atoms differ by 0.05 e or more.", "A Bader charge is not an oxidation state: in a salt it's usually smaller, and in an alloy it also counts how the atoms share the space.", "Our own script averages the atoms' charges, and gives any maximum of the density on a bond between two like atoms of a non-metal or metalloid to those atoms.", "Electrons between the atoms, as in an electride, count as an atom's unless the density has a maximum there.", "The values leave out spin–orbit coupling."], "values": {"mean_charges_e": {"Sr": 1.49, "Sn": 0.74, "Ge": 0.39, "Te": -0.82}, "charges_of_unlike_sites_e": {"Te1": -0.44, "Te2": -0.96, "Te3": -0.67, "Te4": -1.16, "Te5": -0.87}, "mean_basin_volumes_Å3": {"Sr": 20.7, "Sn": 24.4, "Ge": 20.6, "Te": 42.5}}, "structure": {"cell": {"a": 4.445, "b": 20.083, "c": 13.377}, "sites": [["Sr", "4a", 0, 0.1185, 0], ["Sr", "4a", 0, 0.1227, 0.3603], ["Sn", "4a", 0, 0.2102, 0.6538], ["Ge", "4a", 0, 0.434, 0.2469], ["Te", "4a", 0, 0.0418, 0.6378], ["Te", "4a", 0, 0.2886, 0.999], ["Te", "4a", 0, 0.315, 0.3249], ["Te", "4a", 0, 0.3554, 0.6782], ["Te", "4a", 0, 0.4989, 0.9127]], "relaxed_in": "r²SCAN+rVV10", "starting_structure": "a calculated one from the Alexandria database"}, "ground_state": {"method": "r²SCAN+rVV10", "program": "our DFT code", "energy_above_hull_meV_per_atom": 28, "magnetic_order": "none"}, "run_times": {"this_property": ["Our DFT code, r²SCAN+rVV10 single point with Bader charges (18 atoms, 144 k-points): 30 s on 16 vCPUs (AMD EPYC)."]}}